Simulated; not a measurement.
{"formula": "Y2SnTe4", "space_group": "C2/m", "property": "lattice thermal conductivity", "of": {"temperature_K": 300}, "method": {"name": "the phonons' Boltzmann equation with three-phonon, four-phonon and isotope scattering, and wave-like tunnelling between branches, on forces from r²SCAN+rVV10", "program": "The DFT code, phono3py 4.13 and FourPhonon 1.3, with our own scripts for the force constants", "known_error": "In our test of r²SCAN near 300 K on 44 crystals that are bonded in three dimensions, it lay typically 13% above single crystals' measured values and 50% above polycrystals', and one in ten was off by a factor of 2."}, "notes": ["The crystal is taken as perfectly ordered, and any mixing of its elements on one kind of site, as in a solid solution, would usually lower the conductivity, and greatly if their masses differ widely.", "The conductivity is a mean over directions, for the perfect lattice as it is at 0 K, whether or not that survives to this temperature.", "The force constants were fitted to the forces in 206 randomly displaced supercells, with Born charges found by perturbation theory with r²SCAN.", "The strongest bonds set the cubic forces' share, which says little of a loosely held atom.", "The carriers' medians are weighted by the heat that each mode carries, and that of the free path needn't be the product of the other two. These medians follow whichever modes still carry the heat, so more scattering can raise them.", "Branches are counted from the lowest at each wavevector.", "The phonons' mesh has 1,530 wavevectors, and a listed mode's share of the heat is that of all its equivalent wavevectors together. The modes nearest Γ also stand for the longer waves that the mesh misses, so their shares, and those of the lowest frequencies, depend on the mesh.", "Tunnelling between branches is in the conductivity, and is left out of the shares of the heat and of the medians.", "An element's sites are numbered in the order in which the structure lists them.", "Wavevectors q are in the reciprocal axes of the conventional cell.", "The values leave out spin–orbit coupling.", "The remaining notes are on the crystal's structure and ground state.", "Without spin–orbit coupling, a narrow gap in r²SCAN+rVV10 of a compound of Sb, Te, Hg or Tl can be too wide as well as too narrow."], "values": {"conductivity_W_per_m_K": 1.2, "conductivity_by_axis_W_per_m_K": {"a": 0.95, "b": 1.5, "c": 0.99}, "principal_conductivities_W_per_m_K": [0.92, 1.1, 1.5], "isotopically_pure_conductivity_W_per_m_K": 1.2, "conductivity_in_100_nm_grains_W_per_m_K": 0.89, "conductivity_by_axis_within_one_100_nm_grain_W_per_m_K": {"a": 0.74, "b": 1.1, "c": 0.71}, "frequency_below_which_heat_is_carried_in_100_nm_grains_cm-1": {"50%": 36, "90%": 101}, "percent_of_heat_by_the_lowest_three_branches_in_100_nm_grains": 66, "lattice_thermal_diffusivity_mm2_per_s": 1.0, "isochoric_heat_capacity_MJ_per_m3_K": 1.15, "heat_carriers": {"median_free_path_nm": 17, "median_speed_km_per_s": 1.6, "median_lifetime_ps": 10, "percent_of_heat_capacity_that_carries_half_the_heat": 1.3}, "frequency_below_which_heat_is_carried_cm-1": {"50%": 30, "90%": 92}, "percent_of_heat_by_frequency_cm-1": {"0 to 20": 32, "20 to 40": 34, "40 to 60": 14, "60 to 80": 7, "80 to 100": 5, "100 to 120": 2, "120 to 140": 1, "140 to 160": 2, "over 160": 3}, "percent_of_heat_by_branch": {"1": 25, "2": 26, "3": 23, "4": 3, "5": 3, "6": 3, "7 to 21": 17}, "modes_that_carry_the_most_heat": [{"branch": 1, "at": "q = (0, 1/17, 0)", "equivalent_wavevectors": 2, "frequency_cm-1": 8, "speed_km_per_s": 1.7, "lifetime_ps": 220, "percent_of_heat": 2.6}, {"branch": 2, "at": "q = (1/5, 0, −1/9)", "equivalent_wavevectors": 2, "frequency_cm-1": 9, "speed_km_per_s": 1.6, "lifetime_ps": 200, "percent_of_heat": 2.0}, {"branch": 3, "at": "q = (0, 1/17, 0)", "equivalent_wavevectors": 2, "frequency_cm-1": 15, "speed_km_per_s": 3.4, "lifetime_ps": 42, "percent_of_heat": 1.8}, {"branch": 2, "at": "q = (0, 1/17, 1/9)", "equivalent_wavevectors": 4, "frequency_cm-1": 13, "speed_km_per_s": 1.9, "lifetime_ps": 71, "percent_of_heat": 1.6}, {"branch": 1, "at": "q = (1/5, 1/17, 0)", "equivalent_wavevectors": 4, "frequency_cm-1": 11, "speed_km_per_s": 1.6, "lifetime_ps": 87, "percent_of_heat": 1.5}, {"branch": 3, "at": "q = (1/5, 1/17, −1/9)", "equivalent_wavevectors": 4, "frequency_cm-1": 22, "speed_km_per_s": 3.1, "lifetime_ps": 23, "percent_of_heat": 1.5}, {"branch": 2, "at": "q = (1/5, 1/17, 0)", "equivalent_wavevectors": 4, "frequency_cm-1": 12, "speed_km_per_s": 1.9, "lifetime_ps": 61, "percent_of_heat": 1.4}, {"branch": 1, "at": "q = (0, 0, 1/9)", "equivalent_wavevectors": 2, "frequency_cm-1": 10, "speed_km_per_s": 1.8, "lifetime_ps": 100, "percent_of_heat": 1.3}], "heat_capacity_weighted_anharmonic_linewidth_percent_of_frequency": 3.1, "cubic_forces_at_classical_thermal_displacements_percent_of_harmonic": 22, "four_phonon_percent_of_heat_carrying_phonons_scattering": 8, "tunnelling_percent_of_conductivity": 10}, "structure": {"cell": {"a": 16.38, "b": 4.383, "c": 7.599, "beta": 115.83}, "sites": [["Y", "4i", 0.2619, 0, 0.2768], ["Sn", "2a", 0, 0, 0], ["Te", "4i", 0.1236, 0, 0.4558], ["Te", "4i", 0.3628, 0, 0.0177]], "relaxed_in": "r²SCAN+rVV10", "starting_structure": "a calculated one from the Alexandria database"}, "ground_state": {"method": "r²SCAN+rVV10", "program": "dft", "energy_above_hull_meV_per_atom": 55, "magnetic_order": "none"}, "notes_on_the_results": {"notes": ["The direction of the lowest principal value lies 23° from a.", "The conductivity would be 9% higher without four-phonon scattering, and unchanged in the relaxation-time approximation.", "Our own correction for the longest sound waves, which phono3py's mesh samples poorly, gives 10% of the conductivity.", "The grains' walls are taken to scatter every phonon. The conductivity in grains includes 0.12 W/(m K) of tunnelling, which was calculated again with the walls' scattering added to the modes' widths. The values by axis within one grain include tunnelling.", "Tunnelling isn't calculated again for the mean values without four-phonon scattering and with one isotope of each element, but is held at 0.12 W/(m K).", "By the fitted force constants, the lowest optical mode at Γ is 50 cm⁻¹, moving the atoms mostly along b, with 78% of its kinetic energy on Sn and 14% on Te (14% on Te1); and the lowest mode of the waves that double the cell, at q = (1, 0, 1/2), is 21 cm⁻¹, with 55% of its kinetic energy on Te (34% on Te1 and 22% on Te2), 25% on Y and 20% on Sn. Under 40 cm⁻¹ the fit can be off by tens of cm⁻¹, and can hide a weak instability. A mode can be low because its atoms are heavy, so these shares needn't show which atom is held most loosely.", "A separate calculation of its harmonic spectrum, by frozen waves, found no imaginary mode at its own wavevectors."]}, "run_times": {"this_property": ["Drawing of randomly displaced supercells: 1 s on 4 vCPUs (Intel Xeon).", "r²SCAN+rVV10 single point, 154 runs: from 4 s (28 atoms, 2×2×2 k-mesh) to 31 s (35 atoms, 8 k-points) on 16 vCPUs, summing to 34 min.", "r²SCAN+rVV10 single point, 56 runs: from 21 s (21 atoms, 2×2×2 k-mesh) to 50 s (21 atoms, 12 k-points) on 4 vCPUs (Intel Xeon), summing to 29 min.", "r²SCAN DFPT permittivity and Born charges with their ground state (7 atoms, 96 k-points, further k-points of its own for the field's response): 28 s on 16 vCPUs (AMD EPYC).", "phono3py and FourPhonon, phonon Boltzmann transport with three-phonon scattering and randomly sampled four-phonon processes, after a fit of force constants to given forces (7 atoms, 1,530 three-phonon q-points): 5.8 min on 16 vCPUs (AMD EPYC).", "Together these used 13 vCPU-hours."]}}